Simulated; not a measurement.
{"formula": "Na3LaPu2Te6", "space_group": "C2/m", "property": "magnetic ground state among collinear orders", "method": {"name": "r²SCAN+rVV10", "program": "dft", "known_error": "On compounds of Ce, Yb and the actinides in our tests, it told rightly whether a magnet has a net moment or is an antiferromagnet in 29 of 41, and gave moments to 30 of 43 that have no magnetic order."}, "notes": ["The moments are spins alone, and a site's is that within a sphere whose radius is about 0.4 of its atom's shortest bond.", "A label such as Te1 counts that element's sites, in the structure's order.", "The values with spin–orbit coupling rest on a further run, with no atom moved and the spins started along c. All the others leave it out. A small change in an actinide's spin doesn't show that the coupling matters little.", "A partly filled 5f shell has several states in r²SCAN, and a calculation can end in one that is up to 0.1 eV per atom above the lowest, with another gap and another ranking of the magnetic orders.", "The moments on plutonium are the spins alone, without the orbital moment, which opposes the spin and is usually as large or larger. The real moments on plutonium, and their order, may be quite different, or they may vanish. With five 5f electrons plutonium's real moment is about 1 μB at most, and with six it is zero, so a larger spin here doesn't mean a larger real moment."], "caution": "Some of these results are doubtful; see the notes after them.", "structure": {"cell": {"a": 7.915, "b": 13.608, "c": 7.808, "beta": 109.57}, "sites": [["Na", "2a", 0, 0, 0], ["Na", "4g", 0, 0.3349, 0], ["La", "2d", 0, 0.5, 0.5], ["Pu", "4h", 0, 0.1669, 0.5], ["Te", "4i", 0.2409, 0, 0.7415], ["Te", "8j", 0.2496, 0.3302, 0.7416]], "relaxed_in": "r²SCAN+rVV10", "starting_structure": "a calculated one from the Alexandria database"}, "values": {"magnetic_order": "ferromagnetic", "kind_of_order_is_decided_in_this_method": false, "net_moment_μB_per_formula_unit": 10.0, "magnetisation_T": 0.29, "site_moments_μB": {"Pu": 4.96, "Te1": -0.06, "Te2": -0.06}, "with_spin_orbit": {"sizes_of_spin_moments_μB": {"Pu": 4.79}, "net_spin_moment_μB_per_formula_unit": 9.74}, "without_it_on_the_same_k_points": {"sizes_of_spin_moments_μB": {"Pu": 4.96}, "net_spin_moment_μB_per_formula_unit": 10.0}, "list_of_orders": [{"order": "spins opposed in none of the Pu–Pu pairs at 4.54 Å, none at 4.56 Å and all at 7.81 Å", "energy_meV_per_magnetic_atom": -0.4}, {"order": "parallel spins", "energy_meV_per_magnetic_atom": 0}, {"order": "spins opposed in none of the Pu–Pu pairs at 4.54 Å, half at 4.56 Å and none at 7.81 Å", "energy_meV_per_magnetic_atom": 0.5}, {"order": "spins opposed in none of the Pu–Pu pairs at 4.54 Å, half at 4.56 Å and all at 7.81 Å", "energy_meV_per_magnetic_atom": 0.6}, {"order": "spins opposed in all of the Pu–Pu pairs at 4.54 Å, all at 4.56 Å and none at 7.81 Å", "energy_meV_per_magnetic_atom": 2.1}]}, "ground_state": {"method": "r²SCAN+rVV10", "program": "dft", "energy_above_hull_meV_per_atom": 0}, "notes_on_the_results": {"notes": ["By their coarse meshes of k-points, the list's energies can be several meV off.", "The magnetic order is undecided, since the lowest states are too close to rank with confidence. One of them has opposed spins and no net moment, and the values are for another.", "No state is clearly lower than this one, of those found from 12 collinear starts. The list's distances and energies, per Pu, are from rougher runs with fewer k-points, on the structure relaxed from parallel spins. With the full k-points, and relaxed only where that promised a gain, the best other state lies 0.3 meV per Pu lower. That is so slight that parallel spins are shown by convention. The gap depends on the order: in r²SCAN+rVV10 and on the same k-points, another state, with opposed spins and no net moment, has a gap that is 0.08 eV wider. In the rougher runs, an opposed order at +2.9 meV per Pu has a gap in r²SCAN+rVV10 that is 0.45 eV wider than parallel spins'. The list leaves out further states, from +2.9 up.", "In r²SCAN+rVV10, a gap as narrow as this crystal's is often half the real one, or less."]}}